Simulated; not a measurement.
{"formula": "AgAl2Te3I", "space_group": "Cm", "property": "band gap", "method": {"name": "HSE06, without phonons or spin–orbit coupling, but for the values that name the coupling", "program": "dft", "known_error": "In our tests on 80 compounds of Cu or Ag, HSE06 missed the measured gap by 0.35 eV on average, and was usually too narrow."}, "notes": ["The change that spin–orbit coupling makes to the gap is from HSE06 made self-consistent with it.", "Coordinates of k are in the reciprocal axes of the conventional cell."], "structure": {"cell": {"a": 14.159, "b": 4.21, "c": 7.809, "beta": 99.29}, "sites": [["Ag", "2a", 0, 0, 0], ["Al", "2a", 0.2477, 0, 0.7197], ["Al", "2a", 0.495, 0, 0.4821], ["Te", "2a", 0.4338, 0, 0.7803], ["Te", "2a", 0.6857, 0, 0.5231], ["Te", "2a", 0.9289, 0, 0.3031], ["I", "2a", 0.2035, 0, 0.0241]], "relaxed_in": "r²SCAN+rVV10", "starting_structure": "a calculated one, made by putting other elements into a structure from the Materials Project or the Crystallography Open Database and relaxing it with the learned potential PET-OMat"}, "values": {"band_gap_eV": 2.05, "gap_type": "direct", "valence_top_at": "zone-boundary point k = (1, 0, 0)", "conduction_bottom_at": "zone-boundary point k = (1, 0, 0)", "least_direct_gap_eV": 2.05, "band_gap_with_spin_orbit_eV": 1.99, "least_direct_gap_with_spin_orbit_eV": 1.99}, "ground_state": {"method": "r²SCAN+rVV10", "program": "dft", "energy_above_hull_meV_per_atom": 22, "band_gap_eV": 1.61, "band_gap_with_spin_orbit_eV": 1.58, "magnetic_order": "none"}, "run_times": {"this_property": ["HSE06 single point with band energies (7 atoms, 48 k-points, bands at 2 k-points): 47 s on 16 vCPUs (Intel Xeon).", "HSE06 single point (7 atoms, 16 k-points): 5 s on 16 vCPUs (Intel Xeon).", "HSE06+SOC single point (7 atoms, 16 k-points): 38 s on 16 vCPUs (Intel Xeon).", "Together these used 24 vCPU-minutes."]}}